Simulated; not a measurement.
{"formula": "WCrPt14", "space_group": "P4/mmm", "property": "electric field gradients and quadrupole couplings", "method": {"name": "r²SCAN", "program": "dft", "known_error": "In our tests on 74 crystals, none a known magnet or with a U, 83 quadrupole couplings lay typically 10% from the measured ones, but small ones can be far off, and in four salts with nearly degenerate d orbitals Fe's Mössbauer splittings were mostly 1.6 to 3 times too large."}, "notes": ["Spin–orbit coupling is left out, which can move the gradients at and beside W and Pt. In our tests it moved some heavy elements' by next to nothing, and Bi's in Bi₂Se₃ by over half.", "The gradients are those of the magnetic state, whose order, uneven filling of the orbitals or slight distortion can give a site a gradient or an asymmetry that the structure's symmetry forbids.", "The remaining notes are on the crystal's structure and ground state.", "r²SCAN puts the magnetic metals Cr, Fe and Co too low in energy beside many of their compounds, so one that has been made can seem unstable, most of all where that element is among its competing phases.", "r²SCAN can give a metal moments that are too large, or that the real one lacks, and can choose the wrong order."], "caution": "Some of these results are doubtful; see the notes after them.", "structure": {"cell": {"a": 5.549, "c": 7.878}, "sites": [["W", "1a", 0, 0, 0], ["Cr", "1c", 0.5, 0.5, 0], ["Pt", "1b", 0, 0, 0.5], ["Pt", "1d", 0.5, 0.5, 0.5], ["Pt", "2e", 0, 0.5, 0.5], ["Pt", "2f", 0, 0.5, 0], ["Pt", "8r", 0.2494, 0.2494, 0.2408]], "relaxed_in": "r²SCAN", "starting_structure": "a calculated one from the Alexandria database"}, "values": {"sites": null}, "ground_state": {"method": "r²SCAN", "program": "dft", "energy_above_hull_meV_per_atom": 18, "magnetic_order": "antiferromagnetic"}, "notes_on_the_results": {"notes": ["The gradients are for atoms at rest. Vzz is the tensor's principal value of largest size, in 10²¹ V/m², and η its asymmetry. A site's number counts its element's sites in the structure's order. None is given as a value, since a gradient at Pt didn't settle.", "The gradient at Pt1 didn't settle, since its Vzz of about +1.86 changes by 1.22 on a coarser mesh of k-points.", "The gradient at Pt2 didn't settle, since its Vzz of about −1.93 changes by 1.01 on a coarser mesh of k-points.", "The gradient at Pt3 didn't settle, since its Vzz of about +3.21 changes by 1.12 on a coarser mesh of k-points.", "At Pt4, Vzz = +5.93 at right angles to c (towards a neighbouring W) and η = 0.71.", "At Pt5, Vzz = +2.20 along its bonds to Pt and W and η = 0.90. A coarser mesh of k-points changes it by 6%.", "By Löwdin's projections, Pt4's d orbitals hold 8.92 electrons, and dxy + dx²−y² − (dxz + dyz)/2 − dz² is +0.09, with z along the axis of Vzz; Pt5's d orbitals hold 8.93 electrons, and dxy + dx²−y² − (dxz + dyz)/2 − dz² is +0.05, with z along the axis of Vzz. These counts move charge from anions to cations, so they compare only between sites with like neighbours, and to about 0.03 electron. A positive imbalance makes Vzz more positive, but uneven p orbitals, which aren't counted, often outweigh it.", "Vzz at other sites: W −2.31, Cr +2.91.", "At another element's site that isn't called unsure, a coarser mesh of k-points may change the gradient by up to a quarter, or by 0.04 × 10²¹ V/m² where it is small."]}, "run_times": {"this_property": ["r²SCAN single point with electric field gradients, 2 runs (32 atoms, spin-polarised, 800 eV cutoff): 2.7 min (108 k-points) and 4.9 min (200 k-points) on 16 vCPUs (Intel Xeon).", "r²SCAN single point (32 atoms, 432 k-points, spin-polarised): 2.9 min on 16 vCPUs (Intel Xeon).", "Together these used 2.8 vCPU-hours."]}}